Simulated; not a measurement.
{"formula": "Al2O3", "space_group": "Pbcn", "property": "surface energy and band edges", "of": {"face": "(0 0 1)", "termination": "half a plane of O, with O at 0.73 Å and Al at 1.08 Å beneath it as cut"}, "method": {"name": "r²SCAN on a slab, with HSE06 for the band edges that are marked so", "program": "dft", "known_error": "In our tests on ten faces, ionisation energies were on average 0.4 eV off in HSE06 and 0.8 in r²SCAN, and up to 1.1 and 1.7 too low (MgO), and seven faces' affinities 0.3 and 0.4 eV off on average, and up to 0.9 and 1.2; the surface energy is untested."}, "notes": ["The band edges are the crystal's own, and leave out the face's states in the gap.", "The cut leaves half of one plane on each side, and a face that ends in a whole plane can have very different values.", "The cut breaks 23.8 Al–O (1.85 to 1.97 Å) bonds per nm², for the two new faces together.", "The slab is bare and stoichiometric. A learned potential (PET-OMat) chose its cut and starting positions, from which r²SCAN relaxed it, with its middle held. A reconstruction may have been missed.", "The remaining notes are on the crystal's structure and ground state.", "The gap in r²SCAN is typically 20 to 30% too narrow, by our tests."], "caution": "Some of these results are doubtful; see the notes after them.", "values": {"surface_energy_J_per_m2": 1.97, "ionisation_energy_eV": 8.45, "electron_affinity_eV": 1.89, "ionisation_energy_hse06_eV": 9.21, "electron_affinity_hse06_eV": 1.71, "gap_at_face_eV": 4.19, "filled_surface_states_above_valence_top_eV": 1.26, "empty_surface_states_below_conduction_bottom_eV": 1.11, "tensile_surface_stress_averaged_over_directions_N_per_m": 1.4, "outer_atoms_move_out_from_slab_middle_A": {"O": {"least": 0.04, "greatest": 0.19}}}, "measured": ["Measured on Al2O3 (phase not stated): electron affinity 1 eV.", "Measured on Al2O3 (phase not stated): electron affinity 1.92 eV.", "Measured on Al2O3 (phase not stated): mean surface energy 0.905 J/m² (polycrystal).", "Measured on Al2O3 (phase not stated): mean surface energy 0.905 J/m² (face)."], "structure": {"cell": {"a": 7.018, "b": 4.798, "c": 4.939}, "sites": [["Al", "8d", 0.1093, 0.2479, 0.031], ["O", "4c", 0, 0.9501, 0.25], ["O", "8d", 0.1541, 0.393, 0.3981]], "relaxed_in": "r²SCAN", "starting_structure": "a calculated one from the Materials Project", "slab": {"atoms": 200, "thickness_A": 24.7, "surface_cell": {"a": 7.02, "b": 9.6, "gamma": 90.0}}}, "ground_state": {"method": "r²SCAN", "program": "dft", "energy_above_hull_meV_per_atom": 101, "magnetic_order": "none"}, "notes_on_the_results": {"notes": ["Relaxing forms new Al–O bonds of 1.89 Å in place of severed ones.", "It moves O atoms by up to 1.1 Å, so the values are of a face that has rearranged, and may no longer end as it was cut.", "The gap is wider than any in our tests, so the band edges may be off by more than in those.", "The remaining notes are on the crystal's structure and ground state.", "The crystal lies 101 meV per atom above another structure of this formula, a measured one (COD 2300448) in space group R-3c."]}, "run_times": {"this_property": ["The learned potential PET-OMat, first guess at the structure, which DFT may not use (20 atoms): 16 s on 4 vCPUs (Intel Xeon).", "The learned potential PET-OMat, screening and relaxations of candidate slabs, 3 runs (at most 128 atoms): from 2.7 min (1 face) to 11 min (12 faces) on 16 vCPUs (AMD EPYC), summing to 17 min.", "r²SCAN relaxation in a fixed cell, 6 runs (cell with vacuum): from 13 s (40 atoms, 16 k-points, 4 steps) to 2.2 min (200 atoms, 6 k-points, 7 steps) on 16 vCPUs (AMD EPYC), summing to 5.3 min.", "r²SCAN single point, 5 runs: from 8 s (20 atoms, 100 k-points) to 27 s (40 atoms, 9 k-points, cell with vacuum) on 4 vCPUs, summing to 78 s.", "r²SCAN single point, 7 runs (cell with vacuum): from 10 s (60 atoms, 6 k-points) to 96 s (200 atoms, 9 k-points) on 16 vCPUs (AMD EPYC), summing to 4.3 min.", "r²SCAN single point with band energies, 3 runs (cell with vacuum): from 53 s (60 atoms, 25 k-points, bands at 28 k-points) to 5.7 min (200 atoms, 9 k-points, bands at 14 k-points) on 16 vCPUs (AMD EPYC), summing to 8.0 min.", "r²SCAN single point with band energies, 2 runs (20 atoms, bands at 1 k-point): 8 s (54 k-points) and 9 s (32 k-points) on 4 vCPUs (AMD EPYC).", "HSE06 single point (20 atoms, 32 k-points): 7 s on 16 vCPUs (AMD EPYC).", "HSE06 single point, 3 runs (cell with vacuum): from 56 s (40 atoms, 9 k-points) to 57 min (120 atoms, 4 k-points) on 16 vCPUs (AMD EPYC), summing to 64 min.", "Together these used 26 vCPU-hours.", "These runs were for 3 cuts of its faces together."]}}